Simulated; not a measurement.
{"formula": "Ba3InSn2O9", "space_group": "P-3m1", "property": "band gap", "method": {"name": "HSE06, without phonons or spin–orbit coupling", "program": "dft", "known_error": "In our tests HSE06 and r²SCAN disagreed on which magnets are half-metals, as on Co₂MnSi and Co₂FeSi, and we have no test of one spin's gap against measurement."}, "notes": ["HSE06 exaggerates a metal's splitting of the spins, and can make a half-metal of one that really has no such gap, or no moments.", "The calculation keeps the crystal's symmetry, so it could miss a gap that needs orbitals or charges to order, or atoms to pair.", "The remaining notes are on the crystal's structure and ground state.", "r²SCAN can give a metal moments that are too large, or that the real one lacks, and can choose the wrong order."], "caution": "The crystal's structure or ground state is in some doubt; see the notes after the results.", "structure": {"cell": {"a": 5.895, "c": 7.253}, "sites": [["Ba", "1a", 0, 0, 0], ["Ba", "2d", "1/3", "2/3", 0.3375], ["In", "1b", 0, 0, 0.5], ["Sn", "2d", "1/3", "2/3", 0.8369], ["O", "3e", 0.5, 0, 0], ["O", "6i", 0.1705, 0.8295, 0.6725]], "relaxed_in": "r²SCAN", "starting_structure": "a calculated one from the Alexandria database"}, "values": {"band_gap_eV": 0.0, "gap_of_one_spin_eV": 3.36, "sizes_of_the_largest_moments_within_atomic_spheres_μB": {"O": 0.15}}, "ground_state": {"method": "r²SCAN", "program": "dft", "energy_above_hull_meV_per_atom": 42, "band_gap_eV": 0.0, "band_gap_with_spin_orbit_eV": 0.0, "magnetic_order": "ferromagnetic", "kind_of_order_is_decided_in_this_method": false}, "notes_on_the_results": {"notes": ["It is a half-metal in HSE06: the majority spin has a gap of 3.36 eV, with the Fermi level about 0.3 eV above the gap's lower edge.", "In r²SCAN it is a half-metal too.", "The remaining notes are on the crystal's structure and ground state.", "The magnetic order is undecided, since a rougher run with opposed spins, which are slight within the atomic spheres, ended near or below parallel spins and wasn't followed up.", "The ground state's Fermi level lies about 0.2 eV below a gap of about 2.1 eV, with 1 hole between them for every 15 atoms. The crystal's carriers and moments are those of holes in its anions' p bands. A functional without exact exchange spreads such holes too far, and so can a hybrid on the same symmetric structure. A real crystal would probably trap them, on single anions or in bonds between two, and not be a magnetic metal."]}, "run_times": {"this_property": ["HSE06 single point with band energies (15 atoms, 100 k-points, bands at 8 k-points, spin-polarised): 1.9 min on 16 vCPUs (AMD EPYC)."]}}